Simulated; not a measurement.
{"formula": "La2YMg6", "space_group": "P6/mmm", "property": "surface energy and work function", "of": {"face": "(1 1 -2 0)", "termination": "3 Mg, with La2Y at 1.54 Å beneath it as cut"}, "method": {"name": "r²SCAN on a slab", "program": "dft", "known_error": "In our r²SCAN tests, work functions were 0.2 eV too low on average and up to 0.7 (37 faces of 16 crystals), and five elements' mean surface energies within 21% of measurement; compounds' are untested."}, "notes": ["The surface stress is rough: in our test on one face of a metal, it went from 0.8 to 1.9 N/m with the mesh and the thickness.", "The slab is bare and stoichiometric. A learned potential (PET-OMat) chose its cut and starting positions, from which r²SCAN relaxed it. A reconstruction may have been missed, and no other thickness was tried."], "values": {"surface_energy_J_per_m2": 0.93, "work_function_eV": 3.82, "tensile_surface_stress_averaged_over_directions_N_per_m": 0.8, "outer_atoms_move_out_from_slab_middle_A": {"Mg": -0.01}}, "structure": {"cell": {"a": 9.245, "c": 3.375}, "sites": [["La", "2c", "1/3", "2/3", 0], ["Y", "1a", 0, 0, 0], ["Mg", "6k", 0.3276, 0, 0.5]], "relaxed_in": "r²SCAN", "starting_structure": "a calculated one from the Alexandria database", "slab": {"atoms": 27, "thickness_A": 13.9, "surface_cell": {"a": 3.38, "b": 16.01, "gamma": 90.0}}}, "ground_state": {"method": "r²SCAN", "program": "dft", "energy_above_hull_meV_per_atom": 41, "magnetic_order": "none"}, "notes_on_the_results": {"notes": ["The cut breaks 14.8 La–Mg (3.54 Å), 11.1 Mg–Mg (3.03 to 3.19 Å) and 7.4 Y–Mg (3.47 Å) bonds per nm², for the two new faces together.", "Another cut of this face gives 0.93 J/m²."]}, "run_times": {"this_property": ["The learned potential PET-OMat, first guess at the structure, which DFT may not use (9 atoms): 8 s on 4 vCPUs (AMD EPYC).", "The learned potential PET-OMat, screening and relaxations of candidate slabs, 4 runs (at most 112 atoms): from 32 s (1 face) to 3.4 min (10 faces) on 16 vCPUs, summing to 6.1 min.", "r²SCAN relaxation in a fixed cell, 5 runs (cell with vacuum): from 19 s (18 atoms, 44 k-points, 3 steps) to 4.6 min (72 atoms, 12 k-points, 6 steps) on 16 vCPUs, summing to 6.6 min.", "r²SCAN single point, 6 runs: from 32 s (27 atoms, 68 k-points, cell with vacuum) to 3.4 min (72 atoms, 24 k-points, cell with vacuum) on 16 vCPUs, summing to 9.4 min.", "r²SCAN single point, 3 runs (9 atoms): from 30 s (720 k-points) to 96 s (1,020 k-points) on 4 vCPUs (Intel Xeon), summing to 3.4 min.", "Together these used 6.2 vCPU-hours.", "These runs were for 5 cuts of its faces together."]}}